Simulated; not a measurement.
{"formula": "FeCoAl12", "space_group": "Amm2", "property": "relaxed structure and formation energy", "method": {"name": "r²SCAN", "program": "dft", "known_error": "On alloys and other crystals with few anions or none in our tests, it missed measured formation enthalpies by 0.05 eV per atom and volumes by 1.5% on average. Its competing phases and elements may have used one too. Put on one zero, their energies agreed within 0.13 meV per atom in nine of ten, but about one magnetic run in fifty ended in another state."}, "notes": ["A learned potential took the relaxation's first steps, and DFT finished it. No distortion of lower symmetry was looked for, except any that an order of spins or orbitals brings, so the crystal may be unstable against one.", "The hull is built from a list of measured and predicted phases of these elements, in the same method. Most of those were relaxed by a learned potential and then loosely by DFT, which in a few left the potential's cell as it was.", "In our tests the cohesive energies of 22 transition metals missed by 0.4 eV per atom on average, and a compound carries its elements' errors in proportion.", "The states at the Fermi level are averaged over about 0.1 eV.", "A label such as Al1 counts that element's sites, in the structure's order.", "The formation energy is relative to ferromagnetic bcc Fe, ferromagnetic fcc Co (lower in r²SCAN than its usual form) and fcc Al.", "Our list of phases has no other structure of this formula, so none was compared.", "r²SCAN puts the magnetic metals Cr, Fe and Co too low in energy beside many of their compounds, so one that has been made can seem unstable, most of all where that element is among its competing phases. In our tests, the formation energies of CoSb, Co₂P, Zr₂Co, HfCo₂, FeGe, FeSi and Cr₃Si lay about 0.1 to 0.2 eV per atom above measured ones, but those of Pt's alloys with Cr or Fe (CrPt₃, FePt, FePt₃ and Fe₃Pt) lay about as far below."], "values": {"formation_energy_eV_per_atom": -0.147, "energy_above_hull_meV_per_atom": 31, "cohesive_energy_eV_per_atom": 3.9, "band_gap_eV": 0.0, "states_at_fermi_level_per_eV_per_atom": 0.33, "unenhanced_sommerfeld_coefficient_mJ_per_K2_per_mol_of_atoms": 0.77, "density_g_per_cm3": 3.55, "volume_Å3_per_atom": 14.65, "magnetic_order": "none", "dimensions_of_bonding": 3, "is_polar": true, "nearest_neighbours_Å": {"Fe–Al": 2.4, "Co–Al": 2.42}, "neighbours": {"Fe": "10 Al at 2.40 to 2.59 Å", "Co": "10 Al at 2.42 to 2.58 Å", "Al1": "1 Fe at 2.40 Å and 10 Al at 2.55 to 2.95 Å", "Al2": "1 Co at 2.42 Å and 10 Al at 2.55 to 2.94 Å", "Al3": "2 Fe at 2.51 and 2.59 Å and 9 Al at 2.67 to 2.95 Å", "Al4": "2 Co at 2.51 and 2.58 Å and 9 Al at 2.68 to 2.94 Å", "Al5": "1 Fe at 2.55 Å, 1 Co at 2.55 Å and 9 Al at 2.62 to 2.87 Å"}, "lowest_mixture_of_other_formulas": [{"formula": "Co2Al9", "space_group": "P2_1/c", "share_of_atoms": 0.393, "formation_energy_eV_per_atom": -0.283, "structure_is_from": "the Materials Project"}, {"formula": "Fe4Al13", "space_group": "C2/m", "share_of_atoms": 0.304, "formation_energy_eV_per_atom": -0.221, "structure_is_from": "the Materials Project"}, {"formula": "Al", "share_of_atoms": 0.304}], "energy_above_that_mixture_meV_per_atom": 31}, "structure": {"cell": {"a": 8.677, "b": 7.371, "c": 6.412}, "sites": [["Fe", "2a", 0, 0, 0], ["Co", "2b", 0.5, 0, 0.0762], ["Al", "4c", 0.1515, 0, 0.6866], ["Al", "4c", 0.3481, 0, 0.392], ["Al", "4d", 0, 0.1808, 0.3318], ["Al", "4e", 0.5, 0.1816, 0.745], ["Al", "8f", 0.2499, 0.1779, 0.0378]], "relaxed_in": "r²SCAN", "before_relaxation": {"source": "a guess, made by putting other elements into another crystal's structure, and relaxing or resizing it with learned potentials", "space_group": "Amm2", "cell": {"a": 8.678, "b": 7.394, "c": 6.378}, "sites": [["Fe", "2a", 0, 0, 0], ["Co", "2b", 0.5, 0, 0.0696], ["Al", "4c", 0.1499, 0, 0.6825], ["Al", "4c", 0.3489, 0, 0.3871], ["Al", "4d", 0, 0.1814, 0.3286], ["Al", "4e", 0.5, 0.1826, 0.7395], ["Al", "8f", 0.2497, 0.178, 0.0335]]}}, "notes_on_the_results": {"notes": ["The relaxed crystal is itself among the listed phases, one built by analogy with a form of MnFeAl₁₂.", "No lower state came from starting with parallel or opposed spins."]}, "run_times": {"relaxation_and_ground_state": ["The learned potential PET-OMat, first guess at the structure, which DFT may not use (14 atoms): 16 s on 4 vCPUs (AMD EPYC).", "r²SCAN single point, 3 runs (14 atoms): from 9 s (240 k-points, light settings) to 29 s (48 k-points, spin-polarised) on 4 vCPUs (AMD EPYC), summing to 49 s.", "r²SCAN single point, 12 runs: from 7 s (14 atoms, 216 k-points, spin-polarised, light settings) to 34 s (28 atoms, 108 k-points, spin-polarised, light settings) on 16 vCPUs (AMD EPYC), summing to 3.7 min.", "r²SCAN relaxation, 6 runs: from 9 s (14 atoms, 192 k-points, 6 steps) to 57 s (28 atoms, 96 k-points, spin-polarised, 8 steps) on 16 vCPUs (AMD EPYC), summing to 3.0 min.", "r²SCAN single point with band energies (14 atoms, 216 k-points, bands at 199 k-points): 15 s on 16 vCPUs (AMD EPYC).", "Together these used 1.9 vCPU-hours."]}}